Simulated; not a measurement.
{"property": "how strain changes a hop's barrier", "host": "wurtzite BeO", "formula": "BeO", "defect": "Mg on a site of Be paired with a vacancy of Be", "symbol": "Mg_Be–v_Be", "method": "Plane-wave PAW DFT, in a supercell of 224 sites with one k-point away from Γ, Gaussian smearing of 0.01 eV and no symmetry, at 0 K and without vibrations, dispersion or spin–orbit coupling. The starts are the lowest form and the highest saddle of the lowest path for long-range travel that a search with elastic bands had found in r²SCAN, without strain and with an older build. That path keeps the vacancy within 3.8 Å of the guest. r²SCAN relaxed the atoms to 0.005 eV/Å without strain, and to 0.01 at each strain of the series. The saddle, to twice those forces, came from a minimum-mode search that tested its curvature and order once but not its ends, and was mostly followed by relaxations across that mode and our own Newton steps along it. HSE06 and PBEsol each moved the atoms again, without strain. Each method has its own lattice and elastic constants, and its cutoff's middle is 570 eV in r²SCAN, 510 eV in HSE06 and 510 eV in PBEsol. Each relaxed cell was searched for lower electronic states. A strained one starts from the unstrained structure and magnetic order, so another form may come lower under strain. Dipoles come from the stress less the perfect supercell's, averaged over the defect's own symmetry. Charged formation energies have Kumagai and Oba's correction, with r²SCAN's static permittivity and its slope in the strain. Their dipoles take the band edge's own slope, in place of the program's estimated offset. A barrier is a plain difference of energies.", "known_error": "This kind missed its check against measurements. The main methods missed five measured migration volumes, all small, by 93% of their mean size on average. Only one was in a host with a gap, germanium, where r²SCAN has the right sign but over twice the size. No saddle's anisotropy was checked. A migration volume can depend on the supercell's size, mostly in oxides and Ge. In r²SCAN a larger supercell changed 13 of 77 migration volumes by over 10% and 0.5 Å³, with a median of 19% among those. Ten of them were among the 32 in oxides, and two among the five in Ge.", "definitions": "Strain and stress are positive in tension. The conventional cell's a lies along x and its b in the plane of x and y, and tensors are listed as xx, yy, zz, yz, xz and xy. The elastic dipole is minus the formation energy's slope in the strain, with the atoms' chemical potentials fixed. The relaxation volume is that energy's slope in the pressure, where 1 Å³ is 6.24 meV/GPa. It's the crystal's change of volume at a fixed number of sites. An atom's listed neighbours are only its nearest, and may leave out bonds that are over about a tenth longer. So these volumes and the series leave out the new site that a vacancy's atom may take elsewhere, which its formation volume and enthalpy would include. A charged defect's values depend on where its electrons go, and have the Fermi level tied to the valence band's top unless they name the conduction band. Where a strain splits either edge, dipoles and slopes take its mean. The barrier is the saddle's energy over the lowest form's, which needn't lie beside it, and leaves out the defect's formation. The migration dipole is the saddle's less the mean over the lowest form's orientations, and a positive migration volume means that pressure raises the barrier. Under biaxial strain the crystal is a film on the named plane with a free face, and under uniaxial stress a bar along the named direction with free sides, both by linear elasticity. Slopes are for the printed orientation under each equivalent plane or direction. The series takes at each sign the one that lowers the energy most, as if the defect could turn, and does so for the form and the saddle separately, so it gives the easiest copy of this hop, which needn't be enough for long-range travel. The barrier's slopes hold only while a strain splits the lowest form's orientations by less than kT.", "notes": ["Another saddle on the path lay within 0.15 eV of this one, and could become the highest under strain.", "Another form lay within 0.15 eV of the lowest, and could fall below it under strain.", "Another path's top lay within 0.15 eV of this saddle, and could come lower under strain.", "This charge needn't be the stable one at a given Fermi level.", "Without strain, one such path runs only within one plane, or any equivalent one, and the search found none as low that spreads further."], "host_crystal": {"space_group": "P6_3mc", "a_b_c_Å": {"r²SCAN": [2.691, 2.691, 4.371], "HSE06": [2.684, 2.684, 4.357], "PBEsol": [2.692, 2.692, 4.371]}, "volume_per_atom_Å3": {"r²SCAN": 6.85, "HSE06": 6.8, "PBEsol": 6.86}, "bulk_modulus_GPa": {"r²SCAN": 225, "HSE06": 228, "PBEsol": 217}, "elastic_constants_in_r²SCAN_GPa": {"C11": 462, "C12": 125, "C13": 87, "C33": 501, "C44": 149, "C66": 168}, "band_gap_eV": {"r²SCAN": 8.56, "HSE06": 9.65, "PBEsol": 7.52}, "gap_under_pressure_meV_per_GPa": {"r²SCAN": 49.3, "HSE06": 50.0, "PBEsol": 48.1}}, "lowest_form": {"charge": -2, "net_spin_μB": 0, "structure_in_r²SCAN": {"point_group_within_0.1_Å": "m", "in_words": "One Mg has 4 O at 1.84 to 1.93 Å, and lies 0.24 Å from a site of Be, which in the perfect crystal has 4 neighbours at a mean 1.65 Å. A site of Be, which in the perfect crystal has 4 neighbours at a mean 1.65 Å, is empty, with 4 O at 1.77 to 1.82 Å from its middle. The host's other largest moves are Be by 0.71 Å and O by 0.41 Å.", "nearest_atoms_Å": ["Mg -0.61 0.35 -0.99", "O -0.91 0.53 0.82", "O 0.63 -0.36 2.80", "O 2.09 0.51 0.37", "O 0.60 -2.07 0.37", "O 0.83 -0.48 -1.80", "O -2.20 -0.43 -1.75", "O -0.73 2.12 -1.76", "Be -0.66 0.38 2.48"]}, "Bader_charges_and_volumes_in_r²SCAN": "Mg +1.73 e and 4.5 Å³; the perfect host's Be +1.76 e and 1.4 Å³; the perfect host's O -1.76 e and 12.3 Å³", "elastic_dipole_eV": {"r²SCAN": [23.8, 24.2, 9.5, 1.5, -2.6, 0.3], "HSE06": [24.4, 24.8, 10.6, 1.5, -2.6, 0.3], "PBEsol": [23.4, 23.7, 8.0, 1.5, -2.6, 0.3]}, "relaxation_volume_Å3": {"r²SCAN": 13.7, "HSE06": 14.0, "PBEsol": 13.5}, "relaxation_volume_with_the_Fermi_level_at_the_conduction_band_Å3": {"r²SCAN": -2.1, "HSE06": -2.0, "PBEsol": -1.9}}, "saddle": {"charge": -2, "net_spin_μB": 0, "structure_in_r²SCAN": {"point_group_within_0.1_Å": "m", "in_words": "One Mg has 4 O at 1.78 to 1.89 Å, and lies on a site of Be, which in the perfect crystal has 4 neighbours at a mean 1.65 Å. One Be lies between the sites, with 1 O at 1.44 Å and 1 Be at 2.04 Å. A site of Be, which in the perfect crystal has 4 neighbours at a mean 1.65 Å, is empty, with 4 O at 1.67 to 1.84 Å from its middle. A second has the same distances.", "nearest_atoms_Å": ["Mg -1.58 0.91 -0.03", "Be 0.82 -0.48 0.07", "O -0.18 0.10 -0.78", "O 1.04 0.87 1.72", "O -0.23 -1.33 1.72", "O 2.45 0.02 -0.54", "O 1.21 -2.13 -0.54", "O 1.03 2.69 -0.62", "O -1.81 -2.24 -0.62", "O -1.65 0.95 1.85", "O -3.17 0.08 -0.62", "O -1.66 2.70 -0.62", "Be 2.59 -1.49 -0.04"]}, "Bader_charges_and_volumes_in_r²SCAN": "Mg +1.73 e and 4.4 Å³; Be +1.77 e and 1.5 Å³", "elastic_dipole_eV": {"r²SCAN": [25.5, 20.5, 12.4, -1.0, 1.8, -4.4], "HSE06": [26.0, 21.0, 13.4, -1.0, 1.8, -4.3], "PBEsol": [24.6, 19.8, 9.7, -1.0, 1.8, -4.2]}, "relaxation_volume_Å3": {"r²SCAN": 13.9, "HSE06": 14.2, "PBEsol": 13.3}, "relaxation_volume_with_the_Fermi_level_at_the_conduction_band_Å3": {"r²SCAN": -1.9, "HSE06": -1.8, "PBEsol": -2.1}}, "hop": {"largest_moves_between_its_ends": "Be by (1.3, 2.3, 0.0) Å", "barrier_eV": {"r²SCAN": 1.72, "HSE06": 1.73, "PBEsol": 1.6}, "migration_dipole_eV": {"r²SCAN": [1.4, -3.6, 2.8, -1.0, 1.8, -4.4], "HSE06": [1.3, -3.6, 2.7, -1.0, 1.8, -4.3], "PBEsol": [1.1, -3.7, 1.6, -1.0, 1.8, -4.2]}, "migration_volume_Å3": {"r²SCAN": 0.2, "HSE06": 0.1, "PBEsol": -0.3}, "slopes_of_the_barrier": {"meV_per_%_of_biaxial_strain": {"(0 0 1)": {"r²SCAN": 31, "HSE06": 33, "PBEsol": 33}}, "meV_per_%_of_strain_under_uniaxial_stress": {"[1 0 0], [0 1 0]": {"r²SCAN": -20, "HSE06": -19, "PBEsol": -18}, "[1 1 0]": {"r²SCAN": 75, "HSE06": 75, "PBEsol": 73}}}, "classical_rates_with_an_assumed_prefactor_of_1e13_per_s": {"at_400_°C": {"log10_of_hops_per_s": {"r²SCAN": 0.1, "HSE06": 0.1, "PBEsol": 1.0}, "factor_at_1_GPa_of_pressure": {"r²SCAN": 0.98, "HSE06": 0.99, "PBEsol": 1.0}, "range_of_the_methods_in_decades": 1.0}}}, "agreement_of_the_methods": "Each of the defect's volumes and slopes has 3 methods. Of the 7 that aren't close to zero, they agree on every sign, and their range is a median 6% of the largest size.", "series_in_r²SCAN": {"hydrostatic_pressure": {"volume_change_%": [-1.5, 0.0, 1.5], "pressure_GPa": [3.47, 0.0, -3.27], "lowest_form": {"mean_distance_from_Mg_to_its_4_nearest_O_Å": [1.878, 1.886, 1.894], "mean_distance_from_an_empty_site_of_Be_to_its_neighbours_Å": [1.788, 1.805, 1.822]}, "saddle": {"mean_distance_from_Mg_to_its_4_nearest_O_Å": [1.85, 1.859, 1.867], "mean_distance_from_an_empty_site_of_Be_to_its_neighbours_less_any_that_has_left_its_site_Å": [1.735, 1.754, 1.774]}, "barrier_eV": [1.721, 1.721, 1.713]}, "biaxial_strain_on_(0 0 1)": {"strain_%": [-2.0, -1.0, 0.0, 1.0, 2.0], "stress_GPa": [-12.19, -5.82, 0.0, 5.32, 10.16], "volume_change_per_unit_strain": 1.65, "lowest_form": {"mean_distance_from_Mg_to_its_4_nearest_O_Å": [1.873, 1.879, 1.886, 1.894, 1.903], "mean_distance_from_an_empty_site_of_Be_to_its_neighbours_Å": [1.761, 1.783, 1.805, 1.828, 1.852]}, "saddle": {"mean_distance_from_Mg_to_its_4_nearest_O_Å": [1.842, 1.85, 1.859, 1.868, 1.877], "mean_distance_from_an_empty_site_of_Be_to_its_neighbours_less_any_that_has_left_its_site_Å": [1.724, 1.739, 1.754, 1.769, 1.784]}, "barrier_eV": [1.658, 1.69, 1.721, 1.753, 1.784]}, "uniaxial_stress_along_[1 0 0]_unless_another_is_named": {"strain_%": [-1.0, 0.0, 1.0], "stress_GPa": [-4.33, 0.0, 4.08], "volume_change_per_unit_strain": 0.62, "lowest_form": {"direction": ["[1 0 0]", null, "[1 1 0]"], "mean_distance_from_Mg_to_its_4_nearest_O_Å": [1.883, 1.886, 1.888], "mean_distance_from_an_empty_site_of_Be_to_its_neighbours_Å": [1.797, 1.805, 1.814]}, "saddle": {"direction": ["[1 1 0]", null, "[1 0 0]"], "mean_distance_from_Mg_to_its_4_nearest_O_Å": [1.856, 1.859, 1.862], "mean_distance_from_an_empty_site_of_Be_to_its_neighbours_less_any_that_has_left_its_site_Å": [1.747, 1.754, 1.758]}, "barrier_eV": [1.649, 1.721, 1.705]}}, "run_times": ["r²SCAN relaxation and search for lower states of the perfect supercell, in the DFT code (224 atoms): 176 s on 8 vCPUs (AMD EPYC).", "r²SCAN relaxation and search for lower states, in the DFT code (223 atoms): 158 s on 8 vCPUs (AMD EPYC 9755).", "r²SCAN relaxations and searches for lower states under strain of the perfect supercell, in the DFT code, 4 runs (224 atoms): 253 to 613 s each on 8 vCPUs (AMD EPYC).", "r²SCAN relaxations and searches for lower states under strain, in the DFT code (223 atoms): 1,520 s on 8 vCPUs (Intel Xeon).", "r²SCAN saddle search and search for lower states, in the DFT code (223 atoms): 660 s on 8 vCPUs (AMD EPYC).", "r²SCAN saddle searches and searches for lower states under strain, in the DFT code (223 atoms): 1,072 s on 8 vCPUs (AMD EPYC).", "HSE06 relaxation and search for lower states of the perfect supercell, in the DFT code (224 atoms): 24 s on one H200.", "HSE06 relaxation and search for lower states, in the DFT code (223 atoms): 26 s on one H100.", "HSE06 saddle search and search for lower states, in the DFT code (223 atoms): 23 s on one H100.", "PBEsol relaxation and search for lower states of the perfect supercell, in the DFT code (224 atoms): 72 s on 8 vCPUs (AMD EPYC).", "PBEsol relaxation and search for lower states, in the DFT code (223 atoms): 114 s on 8 vCPUs (AMD EPYC).", "PBEsol saddle search and search for lower states, in the DFT code (223 atoms): 92 s on 8 vCPUs (AMD EPYC)."]}